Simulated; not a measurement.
{"formula": "TlPt2Se3", "space_group": "P-3m1", "property": "point defect", "of": {"defect": "I on Se's site"}, "method": {"name": "r²SCAN supercell at one k-point, searched from several starting structures in PBEsol, corrected for its size, and set against HSE06's band edges", "program": "VASP 6.6.1, with our DFT code for the band edges and the permittivity, and pydefect 0.10.1 for the correction"}, "notes": ["Charges from +1 to −1 were calculated, in a supercell of 48 atoms whose images lie 9.6 Å apart. There, at one mean-value k-point, away from Γ, VASP relaxed eleven defect structures with PBEsol, and then, with r²SCAN, the best at each charge that the defect held. A relaxation stops, often at its first step in the second functional, once it is predicted to gain under 4 meV more in the first or 8 meV in the second, and that gain is counted. One that runs out of steps may have up to 50 meV left. The size correction (after Kumagai and Oba) uses a static permittivity of 18 to 20 by axis.", "This method has missed carriers that trap themselves on low-spin Co in its oxides, so it may miss one on Pt here, and a level near a band edge may in truth be deeper.", "I₂ is taken as no richer than at 1000 K and 1 bar, and all else is at 0 K.", "Only the nearest neighbours are listed, so longer bonds may be left out."], "caution": "Some of these results are doubtful; see the notes after them.", "structure": {"cell": {"a": 7.465, "c": 6.019}, "sites": [["Tl", "2d", "1/3", "2/3", 0.3448], ["Pt", "1a", 0, 0, 0], ["Pt", "3e", 0.5, 0, 0], ["Se", "6i", 0.1695, 0.8305, 0.7916]], "relaxed_in": "r²SCAN", "starting_structure": "a calculated one from the Materials Project"}, "values": {"host_band_gap_eV": 0.99, "stable_charges": [1, 0], "further_charges_may_be_stable": true, "transition_levels": [{"charges": "+1/0", "above_valence_band_eV": 0.69, "below_conduction_band_eV": 0.3}], "formation_energy_with_fermi_level_at_valence_band_top_eV": {"+1": 0.81, "0": 1.5}, "formation_energy_with_fermi_level_in_mid_gap_eV": 1.3, "growth_for_these_energies": {"favours_the_defect": "most", "chemical_potentials_from_elements_at_0_K_eV": {"I": -1.06, "Se": -0.9}, "in_equilibrium_with": ["I₂ gas at 1000 K and 1 bar", "elemental Pt", "solid TlI from the Materials Project"]}, "unpaired_electrons": {"+1": 0, "0": 1}, "capture_of_a_carrier": {"charge_before": 0, "captures": "hole", "zero_phonon_line_eV": 0.69, "relaxation_energy_eV": 0.15, "mean_phonon_energy_meV": 16, "huang_rhys_factor": 9.4, "classical_barrier_to_nonradiative_capture_eV": 0.47, "emission_peak_if_radiative_eV": 0.54, "emission_width_at_300_K_eV": 0.21}}, "ground_state": {"method": "r²SCAN", "program": "our DFT code", "energy_above_hull_meV_per_atom": 0, "magnetic_order": "none"}, "notes_on_the_results": {"notes": ["Aligned by the mean electrostatic potential, HSE06's valence-band top lies 0.12 eV below r²SCAN's, and its conduction-band bottom 0.18 eV above r²SCAN's, whose gap is 0.69 eV with the supercell's settings. These values leave out spin–orbit coupling, which narrows the ground state's gap by 0.03 eV. Unless it is said below, a deep level stays put while those edges move, so its depth changes by that edge's shift.", "At a charge of +1, it has 3 Pt at 2.65 to 2.69 Å, where Se had 3 Pt at 2.48 to 2.53 Å, and lies 0.3 Å off the site. At a charge of 0, with one unpaired electron and 60% of the atoms' spin on one Pt and one Se, it has 3 Pt at 2.66 to 2.84 Å, where Se had 3 Pt at 2.48 to 2.53 Å, and lies 0.4 Å off the site. At a charge of −1, it has 3 Pt at 2.66 to 3.00 Å and 1 Tl at 3.24 Å, where Se had 3 Pt at 2.48 to 2.53 Å and 1 Tl at 3.42 Å, and lies 0.4 Å off the site.", "At a charge of 0 the defect can capture a hole from the valence-band top, which frees 0.69 eV. The atoms then move, by 3.0 amu^½ Å in mass-weighted distance, and give 0.15 eV to phonons, so the emission peaks at 0.54 eV. By the forces that set off that motion, the phonons' mean energy is 16 meV, and so the Huang–Rhys factor is 9.4. That makes the band 0.12 eV wide at half its height in the cold, and 0.21 eV at 300 K. The two states' parabolas cross 0.47 eV up, which is the classical barrier to capture without light. Any error in HSE06's gap passes into these energies. Stiff modes rule the phonons' mean energy, so the Huang–Rhys factor is a lower bound. In our tests in GaN, this method's emission peaks were 0.15 to 0.9 eV too low.", "The energy at a charge of −1 turns on whether one of its orbitals shifts with a band edge from r²SCAN to HSE06, so neither that nor its levels are settled. Whether a charge more negative than 0 is stable isn't known, since that turns on an energy that this method can't give.", "These numbers aren't settled, and are only for information. With the Fermi level at the valence-band top, the formation energy came out at 2.46 eV at a charge of −1. Counted from the valence-band top, the runs put the level (0/−1) at 0.95 eV.", "The remaining notes are on the crystal's structure and ground state.", "Without spin–orbit coupling, a narrow gap in r²SCAN of a compound of Sb, Te, Hg or Tl can be too wide as well as too narrow."], "on_the_method": {"known_error": "Twenty donors' levels were 0.15 eV from measured ones on average, but the seven deeper than 0.1 eV were 0.4 off and the worst 1.4; formation energies were 0.5 eV off for Schottky and Frenkel pairs, nearly all in halides, and a like calculation of neutral oxygen vacancies was 0.8 eV off."}}, "run_times": {"this_property": ["Our DFT code, r²SCAN single point, 2 runs (12 atoms): 5 s (36 k-points) and 16 s (150 k-points) on 4 vCPUs.", "Our DFT code, HSE06 single point with band energies (12 atoms, 80 k-points, bands at 7 k-points): 3.2 min on 16 vCPUs (AMD EPYC).", "Our DFT code, HSE06 single point (12 atoms, 80 k-points): 78 s on 16 vCPUs (AMD EPYC).", "Our DFT code, r²SCAN single point with band energies (12 atoms, 80 k-points, bands at 4 k-points): 11 s on 4 vCPUs (AMD EPYC).", "Our DFT code, r²SCAN DFPT Γ-point phonons, permittivity and Born charges with their ground state (12 atoms, 5×5×5 k-mesh, 175-point k-mesh for the density and further k-points of its own for the field's response): 99 s on 16 vCPUs (AMD EPYC).", "pydefect, finite-size charge corrections, 13 runs: 2 to 3 s each on 4 vCPUs, summing to 32 s.", "Its runs, timed or not, include those on the perfect crystal, and any on an element, but not those behind its hull of competing phases."]}}